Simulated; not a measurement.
{"formula": "ZrAuSb2", "space_group": "Amm2", "property": "orbital make-up of the electronic states", "method": {"name": "r²SCAN, with Löwdin's projections of the states", "program": "our DFT code", "known_error": "In our tests on 61 crystals, our DFT code and VASP agreed within 0.05 eV on a centre and 1 point on a share nine times in ten, but another choice of orbitals often changes a share by 10 to 60% of itself, and typically moves a centre by 0.1 eV, or by 0.3 for an early metal's d and 0.7 for a metal's p."}, "notes": ["Our DFT code projects the states on free atoms' orbitals, made orthogonal by Löwdin's method, and our own script averages over energy, so counts and shares are approximate.", "A shell's centre is the mean energy of the middle 80% of its filled states, over all its element's atoms, and its marks are the means around their 10% and 90% points. Its count includes its share of the bonds, so a formally empty shell has one too.", "Energies are from the Fermi level, and states are counted down to −12 eV, or −17 for Zr 4d, Sb 5s and Sb 5p. A shell may have gaps between its marks, so its centre is a mean and needn't be a level. Weight in a distant band can pull a mark far out, and the centre too.", "Densities of states are of both spins, and are converged to about 5%, except beside narrow peaks and in dips. Those at the Fermi level are averaged over about 0.1 eV, so beside a steep edge they take in its tail.", "The rest of the states lies in shells that aren't named, such as most elements' outer s, or in no orbital, as between the atoms. Most metals' empty p shells aren't projected on, so their neighbours' counts and shares take in part of that weight.", "These states are calculated without spin–orbit coupling, which would split Au 5d and Sb 5p."], "structure": {"cell": {"a": 4.25, "b": 3.907, "c": 11.104}, "sites": [["Zr", "2a", 0, 0, 0], ["Au", "2b", 0.5, 0, 0.1804], ["Sb", "2a", 0, 0, 0.7161], ["Sb", "2b", 0.5, 0, 0.4307]], "relaxed_in": "r²SCAN", "starting_structure": "a calculated one from the Alexandria database"}, "values": {"filled_shells": {"Zr 4d": {"electrons_per_atom": 3.2, "centre_eV": -2.42, "lower_mark_eV": -7.0, "upper_mark_eV": -0.4}, "Au 5d": {"electrons_per_atom": 9.6, "centre_eV": -5.12, "lower_mark_eV": -6.0, "upper_mark_eV": -3.4}, "Sb 5s": {"electrons_per_atom": 1.7, "centre_eV": -9.53, "lower_mark_eV": -11.0, "upper_mark_eV": -4.5}, "Sb 5p": {"electrons_per_atom": 3.5, "centre_eV": -3.15, "lower_mark_eV": -6.2, "upper_mark_eV": -0.8}}, "states_at_the_fermi_level_per_eV_per_atom": 0.59, "mean_states_per_eV_per_atom_in_ranges_from_the_fermi_level": {"−1.5 to 0 eV": 0.49, "−0.3 to 0 eV": 0.51, "0 to 0.3 eV": 0.66, "0 to 1.5 eV": 0.46}, "shares_at_the_fermi_level_percent": {"Sb 5p": 44, "Zr 4d": 38, "Au 5d": 6, "Sb 5s": 3, "the rest": 9}, "states_at_the_fermi_level_per_eV_per_atom_of_its_element": {"Zr 4d": 0.89, "Au 5d": 0.15, "Sb 5s": 0.031, "Sb 5p": 0.51}}, "ground_state": {"method": "r²SCAN", "program": "our DFT code", "energy_above_hull_meV_per_atom": 53, "magnetic_order": "none"}, "notes_on_the_results": {"notes": ["Within 1.5 eV of the Fermi level the density of states, per eV and atom and averaged over about 0.1 eV, is highest (0.72) at −1.35 eV. Within 1.5 eV of the Fermi level it is lowest (0.27) at +0.95 eV.", "The remaining notes are on the crystal's structure and ground state.", "The crystal's relaxation began in space group Cm with 4 atoms in the primitive cell, and ended within 0.03 Å of the higher symmetry of space group Amm2."]}, "run_times": {"this_property": ["Our DFT code, r²SCAN single point with density of states (4 atoms, 900 k-points, 5,184-point k-mesh for the density of states): 42 s on 16 vCPUs (AMD EPYC)."]}}